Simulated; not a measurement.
{"formula": "MgMnMo2N4", "space_group": "P2/c", "property": "band gap", "method": {"name": "HSE06, without phonons or spin–orbit coupling", "program": "dft", "known_error": "In our tests on 44 magnetic insulators of 3d metals, HSE06 missed the measured gap, mostly an edge of absorption, by 0.7 eV on average, and was usually too wide."}, "notes": ["Whether the gap is direct is judged in the zone of the magnetic cell, which is twice as large as the crystal's primitive cell and folds its bands.", "The remaining notes are on the crystal's structure and ground state.", "r²SCAN can choose the wrong magnetic order, or give one to a crystal that really has none."], "caution": "The crystal's structure or ground state is in some doubt; see the notes after the results.", "values": {"band_gap_eV": 1.45, "gap_type": "indirect", "least_direct_gap_eV": 1.89}, "structure": {"cell": {"a": 10.93, "b": 2.896, "c": 5.026, "beta": 90.03}, "sites": [["Mg", "2e", 0, 0.2499, 0.25], ["Mn", "2f", 0.5, 0.2094, 0.25], ["Mo", "4g", 0.248, 0.2503, 0.2504], ["N", "4g", 0.1283, 0.25, 0.5834], ["N", "4g", 0.3668, 0.2522, 0.5836]], "relaxed_in": "r²SCAN", "starting_structure": "a calculated one from the Open Quantum Materials Database"}, "ground_state": {"method": "r²SCAN", "program": "dft", "energy_above_hull_meV_per_atom": 51, "band_gap_eV": 0.88, "magnetic_order": "antiferromagnetic"}, "notes_on_the_results": {"notes": ["The remaining notes are on the crystal's structure and ground state.", "The crystal's relaxation began in space group P-3m1 with 8 atoms in the primitive cell, and didn't keep that symmetry.", "A non-collinear magnetic order, of which none was calculated, is likely to be lower."]}, "run_times": {"this_property": ["HSE06 single point with band energies (32 atoms, 25 k-points, bands at 8 k-points, spin-polarised): 59 s on 16 vCPUs (AMD EPYC)."]}}